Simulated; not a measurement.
{"formula": "PdSeO3", "space_group": "Pnma", "property": "lattice thermal conductivity", "of": {"temperature_K": 300}, "method": {"name": "the phonons' Boltzmann equation with three-phonon, four-phonon and isotope scattering, and wave-like tunnelling between branches, on forces from r²SCAN", "program": "The DFT code, phono3py 4.13 and FourPhonon 1.3, with our own scripts for the force constants", "known_error": "In our test of r²SCAN near 300 K on 44 crystals that are bonded in three dimensions, it lay typically 13% above single crystals' measured values and 50% above polycrystals', and one in ten was off by a factor of 2."}, "notes": ["The crystal is taken as perfectly ordered, and any mixing of its elements on one kind of site, as in a solid solution, would usually lower the conductivity, and greatly if their masses differ widely.", "The conductivity is a mean over directions, for the perfect lattice as it is at 0 K, whether or not that survives to this temperature.", "The force constants were fitted to the forces in 70 randomly displaced supercells, with Born charges found by perturbation theory with r²SCAN.", "The strongest bonds set the cubic forces' share, which says little of a loosely held atom.", "The carriers' medians are weighted by the heat that each mode carries, and that of the free path needn't be the product of the other two. These medians follow whichever modes still carry the heat, so more scattering can raise them.", "The carriers' speed along a direction is only its part that way, and the figures that name no direction are of the mean.", "Branches are counted from the lowest at each wavevector.", "The phonons' mesh has 343 wavevectors, and a listed mode's share of the heat is that of all its equivalent wavevectors together. The modes nearest Γ also stand for the longer waves that the mesh misses, so their shares, and those of the lowest frequencies, depend on the mesh.", "Tunnelling between branches is in the conductivity, and is left out of the shares of the heat and of the medians.", "An element's sites are numbered in the order in which the structure lists them.", "Wavevectors q are in the reciprocal axes of the conventional cell.", "The remaining notes are on the crystal's structure and ground state.", "In our tests on compounds of Rh, Ir, Pd, Pt or Au with oxygen or a halogen, the gap in r²SCAN was typically 30 to 50% narrower than HSE06's, which may itself be too wide."], "structure": {"cell": {"a": 6.716, "b": 7.009, "c": 5.904}, "sites": [["Pd", "4a", 0, 0, 0], ["Se", "4c", 0.0665, 0.25, 0.4632], ["O", "4c", 0.0756, 0.25, 0.154], ["O", "8d", 0.2081, 0.0571, 0.5177]], "relaxed_in": "r²SCAN", "starting_structure": "a calculated one from the Alexandria database"}, "values": {"conductivity_W_per_m_K": 6.8, "conductivity_by_axis_W_per_m_K": {"a": 5.3, "b": 12, "c": 3.4}, "isotopically_pure_conductivity_W_per_m_K": 6.9, "conductivity_in_100_nm_grains_W_per_m_K": 4.5, "conductivity_by_axis_within_one_100_nm_grain_W_per_m_K": {"a": 3.5, "b": 7.8, "c": 2.1}, "frequency_below_which_heat_is_carried_in_100_nm_grains_cm-1": {"50%": 66, "90%": 189}, "percent_of_heat_by_the_lowest_three_branches_in_100_nm_grains": 49, "lattice_thermal_diffusivity_mm2_per_s": 3.0, "isochoric_heat_capacity_MJ_per_m3_K": 2.28, "heat_carriers": {"median_free_path_nm": 36, "median_speed_km_per_s": 2.4, "median_lifetime_ps": 14, "percent_of_heat_capacity_that_carries_half_the_heat": 1.3}, "heat_carriers_along_the_best_direction": {"median_speed_km_per_s": 2.2, "median_lifetime_ps": 13, "percent_of_heat_capacity_that_carries_half_the_heat": 0.99}, "heat_carriers_along_the_worst_direction": {"median_speed_km_per_s": 1.4, "median_lifetime_ps": 19, "percent_of_heat_capacity_that_carries_half_the_heat": 0.43}, "frequency_below_which_heat_is_carried_cm-1": {"50%": 51, "90%": 150}, "percent_of_heat_by_frequency_cm-1": {"0 to 25": 16, "25 to 50": 34, "50 to 75": 23, "75 to 100": 11, "100 to 125": 5, "125 to 150": 1, "150 to 175": 3, "175 to 200": 1, "200 to 225": 1, "over 225": 5}, "percent_of_heat_by_branch": {"1": 22, "2": 25, "3": 15, "4": 12, "5": 5, "6": 2, "7 to 60": 19}, "modes_that_carry_the_most_heat": [{"branch": 2, "at": "q = (1/7, 0, 0)", "equivalent_wavevectors": 2, "frequency_cm-1": 24, "speed_km_per_s": 3.4, "lifetime_ps": 100, "percent_of_heat": 2.8}, {"branch": 3, "at": "q = (0, 1/7, 0)", "equivalent_wavevectors": 2, "frequency_cm-1": 33, "speed_km_per_s": 4.7, "lifetime_ps": 57, "percent_of_heat": 2.8}, {"branch": 2, "at": "q = (0, 1/7, 0)", "equivalent_wavevectors": 2, "frequency_cm-1": 23, "speed_km_per_s": 3.4, "lifetime_ps": 100, "percent_of_heat": 2.7}, {"branch": 2, "at": "q = (0, 0, 1/7)", "equivalent_wavevectors": 2, "frequency_cm-1": 21, "speed_km_per_s": 2.4, "lifetime_ps": 160, "percent_of_heat": 2.6}, {"branch": 3, "at": "q = (0, 1/7, 1/7)", "equivalent_wavevectors": 4, "frequency_cm-1": 43, "speed_km_per_s": 4.2, "lifetime_ps": 32, "percent_of_heat": 2.5}, {"branch": 1, "at": "q = (0, 1/7, 0)", "equivalent_wavevectors": 2, "frequency_cm-1": 17, "speed_km_per_s": 2.6, "lifetime_ps": 150, "percent_of_heat": 2.3}, {"branch": 2, "at": "q = (0, 1/7, 1/7)", "equivalent_wavevectors": 4, "frequency_cm-1": 27, "speed_km_per_s": 2.9, "lifetime_ps": 58, "percent_of_heat": 2.1}, {"branch": 2, "at": "q = (1/7, 0, 1/7)", "equivalent_wavevectors": 4, "frequency_cm-1": 31, "speed_km_per_s": 2.9, "lifetime_ps": 56, "percent_of_heat": 2.1}], "heat_capacity_weighted_anharmonic_linewidth_percent_of_frequency": 1.7, "cubic_forces_at_classical_thermal_displacements_percent_of_harmonic": 16, "four_phonon_percent_of_heat_carrying_phonons_scattering": 14, "tunnelling_percent_of_conductivity": 4}, "ground_state": {"method": "r²SCAN", "program": "dft", "energy_above_hull_meV_per_atom": 20, "magnetic_order": "none"}, "notes_on_the_results": {"notes": ["The conductivity would be 18% higher without four-phonon scattering, and 1% lower in the relaxation-time approximation.", "Our own correction for the longest sound waves, which phono3py's mesh samples poorly, gives 13% of the conductivity.", "The grains' walls are taken to scatter every phonon. The conductivity in grains includes 0.26 W/(m K) of tunnelling, which was calculated again with the walls' scattering added to the modes' widths. The values by axis within one grain include tunnelling.", "Tunnelling isn't calculated again for the mean values without four-phonon scattering and with one isotope of each element, but is held at 0.26 W/(m K).", "By the fitted force constants, the lowest optical mode at Γ is 30 cm⁻¹, with 48% of its kinetic energy on Pd, 34% on O (32% on O2) and 18% on Se; and the lowest mode of the waves that double the cell, at q = (0, 0, 1/2), is 45 cm⁻¹, moving the atoms mostly along a, with 48% of its kinetic energy on Pd, 31% on Se and 21% on O (15% on O2). Under 40 cm⁻¹ the fit can be off by tens of cm⁻¹, and can hide a weak instability. A mode can be low because its atoms are heavy, so these shares needn't show which atom is held most loosely.", "A separate calculation of its harmonic spectrum, by frozen waves, found no imaginary mode at its own wavevectors.", "The remaining notes are on the crystal's structure and ground state.", "The crystal lies 20 meV per atom above another structure of this formula, a measured one (COD 4333283) in space group P2_1/m."]}, "run_times": {"this_property": ["Drawing of randomly displaced supercells: 1 s on 4 vCPUs (AMD EPYC).", "r²SCAN single point, 74 runs: from 10 s (100 atoms, 6 k-points) to 54 s (100 atoms, 2×2×2 k-mesh) on 16 vCPUs, summing to 30 min.", "r²SCAN DFPT permittivity and Born charges with their ground state (20 atoms, 54 k-points, further k-points of its own for the field's response): 33 s on 16 vCPUs (Intel Xeon).", "phono3py and FourPhonon, phonon Boltzmann transport with three-phonon scattering and randomly sampled four-phonon processes, after a fit of force constants to given forces (20 atoms, 343 three-phonon q-points): 3.3 min on 16 vCPUs (Intel Xeon).", "Together these used 9.0 vCPU-hours."]}}